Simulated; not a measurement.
{"formula": "Rb3PmHo2Se6", "space_group": "C2/m", "property": "refractive index and optical absorption", "method": {"name": "r²SCAN+rVV10 by independent particles, moved to HSE06's gap, without excitons, local fields, phonons or spin–orbit coupling", "program": "our DFT code", "known_error": "We have no test with 4f electrons held in the core, and in our tests on 54 other crystals with direct gaps over 1.2 eV, it missed the refractive index measured below the gap by 3% on average."}, "notes": ["The 4f electrons of Pm and Ho are held in the core, so every transition from or to them is missing, and the real crystal can absorb light below these onsets.", "The onsets share the error of HSE06's gap. In our tests on six semiconductors with 4f electrons in the core, HSE06's gap was narrower than the measured one, mostly an edge of absorption, by 0.35 eV on average and by up to 0.6.", "Coordinates of k are in the reciprocal axes of the conventional cell.", "The remaining notes are on the crystal's structure and ground state.", "Pm and Ho are calculated as trivalent, with their 4f electrons held in the core, so those moments and levels are left out. Their PAW files are pslibrary's, regenerated with an added f projector that was set by agreement with VASP.", "The gap in r²SCAN+rVV10 is usually too narrow, but the 4f levels that are left out, above all Pr's and Tb's, can really lie inside a wide gap, and make the real one narrower still."], "values": {"refractive_index_at_long_wavelengths": 2.27, "electronic_permittivity": 5.15, "refractive_index_at_589_nm": 2.41, "refractive_index_at_589_nm_by_polarisation": {"perpendicular to the ab plane": 2.31, "along b": 2.46, "along a": 2.46}, "birefringence_at_long_wavelengths": 0.11, "birefringence_at_589_nm": 0.153, "abbe_number": 11, "onset_of_direct_absorption_at_1_per_μm_eV": 3.43, "onset_above_band_gap_eV": 0.74, "onset_of_direct_absorption_at_10_per_μm_eV": 3.52, "direct_absorption_at_589_nm_per_μm": 0, "efficiency_of_an_ideal_solar_cell_0.5_μm_thick_by_direct_absorption_percent": 1.3}, "structure": {"cell": {"a": 7.299, "b": 12.643, "c": 8.265, "beta": 107.13}, "sites": [["Rb", "2a", 0, 0, 0], ["Rb", "4g", 0, 0.3353, 0], ["Pm", "2d", 0, 0.5, 0.5], ["Ho", "4h", 0, 0.1669, 0.5], ["Se", "4i", 0.2247, 0, 0.6978], ["Se", "8j", 0.2368, 0.3294, 0.6986]], "relaxed_in": "r²SCAN+rVV10", "starting_structure": "a calculated one from the Alexandria database"}, "ground_state": {"method": "r²SCAN+rVV10", "program": "our DFT code", "energy_above_hull_meV_per_atom": 2, "magnetic_order_without_4f_moments": "none"}, "notes_on_the_results": {"notes": ["Every transition is moved up by 0.52 eV, which makes the least direct gap 3.19 eV, as in HSE06. The band gap in HSE06 is 2.69 eV, and without phonons nothing is absorbed between the two.", "The transition across r²SCAN+rVV10's least direct gap, at a point near k = (0.5, 0.39, −0.47), is weak: its Kane energy 2|p|²/m is 0.01 eV, as a mean over polarisations. The first transition at that point whose mean Kane energy is 1 eV or more lies 0.28 eV higher.", "The polarisations' onsets lie close together: their spread, from where one reaches 1 per μm to where all do, is 0.05 eV.", "Up to 10 eV, the mean ε₂, smoothed by 0.1 eV, has peaks of 8.7 at 4.0 eV and 7.9 at 6.5 eV.", "Sunlight (AM1.5G) offers 4.1 mA/cm² above the band gap of 2.69 eV, of which a film 500 nm thick on a mirror, with no reflection at its front, absorbs 0.6 by direct transitions. With only the radiative loss of a perfect absorber with that gap, a film's efficiency would be 1.3%. With so indirect a gap a real film also absorbs with a phonon's help, as silicon does, and could be far more efficient."]}, "run_times": {"this_property": ["Our DFT code, HSE06 single point with band energies (12 atoms, 30 k-points, bands at 5 k-points): 4.4 min on 16 vCPUs (Intel Xeon).", "Our DFT code, r²SCAN+rVV10 single point with independent-particle optics (12 atoms, 48 k-points, 157 bands, k·p interpolation between the k-points): 3.0 min on 4 vCPUs (Intel Xeon).", "Our DFT code, r²SCAN+rVV10 single point with independent-particle optics (12 atoms, 48 k-points, 1 k-point for the optics, 42 empty bands): 45 s on 4 vCPUs (Intel Xeon).", "Together these used 86 vCPU-minutes."]}}